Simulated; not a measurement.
{"formula": "Ti5FeCo4", "space_group": "P4/mmm", "property": "electric field gradients and quadrupole couplings", "method": {"name": "r²SCAN", "program": "dft", "known_error": "In our tests on 74 crystals, none a known magnet or with a U, 83 quadrupole couplings lay typically 10% from the measured ones, but small ones can be far off, and in four salts with nearly degenerate d orbitals Fe's Mössbauer splittings were mostly 1.6 to 3 times too large."}, "notes": ["The gradients are for atoms at rest. Vzz is the tensor's principal value of largest size. A coupling is the size of eQVzz/h, for the isotope's tabulated quadrupole moment Q (Stone, IAEA, INDC(NDS)-0833, 2021). A site's number counts its element's sites in the structure's order.", "The gradients are those of the magnetic state, whose order, uneven filling of the orbitals or slight distortion can give a site a gradient or an asymmetry that the structure's symmetry forbids. Where it makes a site's atoms differ, the largest is given. An NQR line leaves out the hyperfine field of that order, which would split it.", "The remaining notes are on the crystal's structure and ground state.", "r²SCAN puts the magnetic metals Cr, Fe and Co too low in energy beside many of their compounds, so one that has been made can seem unstable, most of all where that element is among its competing phases.", "r²SCAN can give a metal moments that are too large, or that the real one lacks, and can choose the wrong order."], "caution": "Some of these results are doubtful; see the notes after them.", "structure": {"cell": {"a": 2.987, "c": 14.921}, "sites": [["Ti", "1a", 0, 0, 0], ["Ti", "2g", 0, 0, 0.2006], ["Ti", "2g", 0, 0, 0.402], ["Fe", "1d", 0.5, 0.5, 0.5], ["Co", "2h", 0.5, 0.5, 0.0999], ["Co", "2h", 0.5, 0.5, 0.299]], "relaxed_in": "r²SCAN", "starting_structure": "a calculated one from the Alexandria database"}, "values": {"sites": {"Ti1": {"Vzz_1e21_V_per_m2": 0.07, "asymmetry": 0.0, "isotope": "49Ti", "quadrupole_coupling_size_MHz": 0.408, "highest_NQR_line_MHz": 0.087}, "Ti2": {"Vzz_1e21_V_per_m2": 0.04, "asymmetry": 0.0, "isotope": "49Ti", "quadrupole_coupling_size_MHz": 0.251, "highest_NQR_line_MHz": 0.054}, "Ti3": {"Vzz_1e21_V_per_m2": -0.04}, "Fe": {"Vzz_1e21_V_per_m2": 0.52, "asymmetry": 0.0}, "Co1": {"Vzz_1e21_V_per_m2": -0.07, "asymmetry": 0.0, "Vzz_axis": "along c", "isotope": "59Co", "quadrupole_coupling_size_MHz": 0.686, "highest_NQR_line_MHz": 0.147}, "Co2": {"Vzz_1e21_V_per_m2": -0.34, "asymmetry": 0.0, "Vzz_axis": "along c", "isotope": "59Co", "quadrupole_coupling_size_MHz": 3.46, "highest_NQR_line_MHz": 0.741}}}, "ground_state": {"method": "r²SCAN", "program": "dft", "energy_above_hull_meV_per_atom": 3, "magnetic_order": "ferrimagnetic"}, "notes_on_the_results": {"notes": ["At Co1, a coarser mesh of k-points changes the gradient by 28%.", "By Löwdin's projections, Co1's d orbitals hold 7.79 electrons, and dxy + dx²−y² − (dxz + dyz)/2 − dz² is 0.00, with z along the axis of Vzz; Co2's d orbitals hold 7.80 electrons, and dxy + dx²−y² − (dxz + dyz)/2 − dz² is 0.00, with z along the axis of Vzz. These counts move charge from anions to cations, so they compare only between sites with like neighbours, and to about 0.03 electron. A positive imbalance makes Vzz more positive, but uneven p orbitals, which aren't counted, often outweigh it.", "At Ti1, Ti2, Ti3 and Fe, a coarser mesh of k-points may change the gradient by up to a quarter, or by 0.04 × 10²¹ V/m² where it is small.", "At Ti3 the asymmetry comes out as 0.00, and 49Ti's coupling and highest NQR line as 0.237 and 0.051 MHz. Only Vzz is given as a value, and it shows only that the gradient is near zero, since in a metal so small a one may be mostly the k-mesh's noise."]}, "run_times": {"this_property": ["r²SCAN single point with electric field gradients, 2 runs (10 atoms, spin-polarised): 58 s (1,350 k-points) and 84 s (2,888 k-points) on 16 vCPUs (AMD EPYC).", "r²SCAN single point (10 atoms, 676 k-points, spin-polarised): 2.0 min on 4 vCPUs (AMD EPYC).", "Together these used 46 vCPU-minutes."]}}